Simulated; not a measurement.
{"formula": "Ba2BiCoO6", "space_group": "I4/mmm", "property": "effective masses", "method": {"name": "r²SCAN+U without spin–orbit coupling or phonons, as the bare bands' conductivity masses, averaged over each edge's carriers at 300 K", "program": "The DFT code and BoltzTraP2 26.3.1", "known_error": "We have no test on magnets, whose masses depend strongly on the functional and the U."}, "notes": ["A carrier's mass is the harmonic mean over directions.", "The distance to the next band is the least at one k-point, among the states within 0.1 eV of the edge.", "The masses are averaged over magnetic domains.", "The moments are held in their order, which a real crystal may have lost at 300 K. Another order, even of nearly the same energy, can halve or double a heavy mass.", "These masses can depend strongly on the U, and with the same U two codes differed by a quarter in one of our tests. Real carriers in such a crystal may hop as small polarons, which are left out.", "The remaining notes are on the crystal's structure and ground state.", "In our tests on oxides, the gap in r²SCAN with a U missed measured ones by 0.5 eV on average, and was about as often too wide as too narrow.", "r²SCAN+U can choose the wrong magnetic order, or give one to a crystal that really has none."], "caution": "Some of these results are doubtful; see the notes after them.", "structure": {"cell": {"a": 5.92, "c": 8.066}, "sites": [["Ba", "4d", 0, 0.5, 0.25], ["Bi", "2a", 0, 0, 0], ["Co", "2b", 0, 0, 0.5], ["O", "4e", 0, 0, 0.2686], ["O", "8h", 0.249, 0.249, 0]], "relaxed_in": "r²SCAN+U (U = 2.3 eV on Co)", "starting_structure": "a calculated one from the Alexandria database"}, "values": {"electron_mass_mₑ": 0.51, "electron_masses_by_direction_mₑ": {"in the ab plane": 0.44, "along c": 0.78}, "electron_density_of_states_mass_mₑ": 0.56, "effective_density_of_conduction_states_at_300_K_per_cm3": 1.1e+19, "distance_to_the_next_conduction_band_of_its_spin_eV": 0.75, "hole_mass_mₑ": 0.74, "hole_masses_by_direction_mₑ": {"in the ab plane": 0.92, "along c": 0.53}, "hole_density_of_states_mass_mₑ": 0.9, "effective_density_of_valence_states_at_300_K_per_cm3": 2.1e+19, "distance_to_the_next_valence_band_of_its_spin_eV": 0.51}, "ground_state": {"method": "r²SCAN+U", "program": "dft", "energy_above_hull_meV_per_atom": 15, "magnetic_order": "antiferromagnetic", "kind_of_order_is_decided_in_this_method": false}, "notes_on_the_results": {"notes": ["The gap of these bands, 0.49 eV, is well under HSE06's, 1.34, but HSE06 can overstate the gaps of such compounds, so either may be the nearer.", "The real crystal may be a metal, without these band edges.", "The magnetic cell is twice as large as the crystal's primitive cell. That folds the bands, so the next band can be the same one, brought from another wavevector.", "The remaining notes are on the crystal's structure and ground state.", "The crystal's relaxation began in space group I4/m with 10 atoms in the primitive cell, and ended within 0.03 Å of the higher symmetry of space group I4/mmm.", "In its magnetic order, a distortion strains the crystal by up to 0.2%, which is averaged out in the structure that is given."]}, "run_times": {"this_property": ["r²SCAN+U single point with band energies, 6 runs (20 atoms, 150 k-points, spin-polarised): from 23 s (bands at 57 k-points) to 66 s (bands at 242 k-points) on 16 vCPUs (AMD EPYC), summing to 4.7 min.", "BoltzTraP2, band interpolation and Boltzmann transport (20 atoms, 4 bands, 667 irreducible k-points): 23 s on 4 vCPUs (AMD EPYC).", "Together these used 77 vCPU-minutes."]}}